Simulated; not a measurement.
{"formula": "Th9PaO20", "space_group": "P-1", "property": "relaxed structure and formation energy", "method": {"name": "r²SCAN", "program": "dft", "known_error": "On compounds of Pa to Cm in our tests, with or without rVV10, it missed over 50 measured formation enthalpies by 0.07 to 0.08 eV per atom and 147 volumes by 2.2% on average. Its competing phases and elements may have used any of our builds. Put on one zero, their energies agreed within 0.13 meV per atom in nine of ten, but about one magnetic run in fifty ended in another state."}, "notes": ["A learned potential took the relaxation's first steps, and DFT finished it. No distortion of lower symmetry was looked for, except any that an order of spins or orbitals brings, so the crystal may be unstable against one.", "The values with spin–orbit coupling rest on a further run, with no atom moved and the spins started along c. All the others leave it out. With Pa to Cm we haven't tested the coupling's effect on the formation energy against measurement, and it can differ much between functionals and between programs.", "The hull is built from a list of measured and predicted phases of these elements, in the same method. Most of those were relaxed by a learned potential and then loosely by DFT, which in a few left the potential's cell as it was.", "In our tests the cohesive energies of Th to Cm missed by up to 1 eV per atom.", "A label such as Th1 counts that element's sites, in the structure's order.", "The formation energy is relative to fcc Th, tetragonal Pa and O₂ molecules.", "Our list of phases has no other structure of this formula, so none was compared.", "Few compounds of Pa have been made, so a missing competing phase is likelier than usual.", "A partly filled 5f shell has several states in r²SCAN, and a calculation can end in one that is up to 0.1 eV per atom above the lowest, with another gap and another ranking of the magnetic orders.", "The moments on protactinium are the spins alone, without the orbital moment, which opposes the spin and is usually as large or larger. The real moments on protactinium, and their order, may be quite different, or they may vanish.", "Thorium and protactinium have no stable isotopes, so this crystal is radioactive.", "With spin–orbit coupling a gap in r²SCAN is usually too narrow, so it needn't be nearer the real one than the gap without.", "r²SCAN can choose the wrong magnetic order, or give one to a crystal that really has none."], "caution": "Some of these results are doubtful; see the notes after them.", "values": {"formation_energy_eV_per_atom": -4.153, "energy_above_hull_meV_per_atom": 5, "cohesive_energy_eV_per_atom": 8.04, "band_gap_eV": 0.67, "density_g_per_cm3": 10.02, "volume_Å3_per_atom": 14.57, "magnetic_order": "ferromagnetic", "kind_of_order_is_decided_in_this_method": false, "net_moment_μB_per_formula_unit": 1.0, "formation_energy_with_spin_orbit_eV_per_atom": -4.151, "band_gap_with_spin_orbit_eV": 0.54, "dimensions_of_bonding": 3, "is_polar": false, "nearest_neighbours_Å": {"Pa–O": 2.38, "Th–O": 2.41}, "neighbours": {"Th1, Th2, Th3, Th4 and Th5": "8 O at 2.41 to 2.44 Å [ThO₈ cube]", "Pa": "8 O (4 at 2.38 and 4 at 2.42 Å) [PaO₈ cube]", "O1, O2, O5 and O7": "1 Pa at 2.38 to 2.42 Å and 3 Th at 2.41 to 2.44 Å", "O3, O4, O6, O8, O9 and O10": "4 Th at 2.41 to 2.44 Å"}, "shortest_distances_of_other_pairs_Å": {"Th–Th": 3.93, "Th–Pa": 3.94}, "lowest_mixture_of_other_formulas": [{"formula": "ThO2", "space_group": "Fm-3m", "share_of_atoms": 0.9, "formation_energy_eV_per_atom": -4.194, "structure_is_from": "the Materials Project"}, {"formula": "PaO2", "space_group": "Fm-3m", "share_of_atoms": 0.1, "formation_energy_eV_per_atom": -3.833, "structure_is_from": "the Materials Project"}], "energy_above_that_mixture_meV_per_atom": 5}, "structure": {"cell": {"a": 6.853, "b": 7.909, "c": 8.842, "alpha": 103.08, "beta": 97.5, "gamma": 106.7}, "sites": [["Th", "1a", 0, 0, 0], ["Th", "2i", 0.1992, 0.3994, 0.3994], ["Th", "2i", 0.1997, 0.8992, 0.3992], ["Th", "2i", 0.4006, 0.3012, 0.801], ["Th", "2i", 0.3994, 0.7997, 0.8004], ["Pa", "1c", 0, 0.5, 0], ["O", "2i", 0.0509, 0.2298, 0.854], ["O", "2i", 0.0517, 0.7244, 0.8499], ["O", "2i", 0.1509, 0.6751, 0.5485], ["O", "2i", 0.1494, 0.1748, 0.5508], ["O", "2i", 0.2467, 0.6211, 0.2452], ["O", "2i", 0.2484, 0.1239, 0.25], ["O", "2i", 0.3491, 0.5756, 0.9495], ["O", "2i", 0.3494, 0.0753, 0.9498], ["O", "2i", 0.451, 0.0262, 0.6499], ["O", "2i", 0.451, 0.5249, 0.6498]], "relaxed_in": "r²SCAN", "before_relaxation": {"source": "a guess, made by putting other elements into another crystal's structure, and relaxing or resizing it with learned potentials", "space_group": "P-1", "cell": {"a": 6.846, "b": 7.905, "c": 8.84, "alpha": 102.91, "beta": 97.42, "gamma": 106.78}, "sites": [["Th", "1a", 0, 0, 0], ["Th", "2i", 0.1997, 0.4001, 0.3998], ["Th", "2i", 0.1995, 0.8996, 0.3997], ["Th", "2i", 0.4004, 0.3001, 0.7999], ["Th", "2i", 0.3999, 0.7998, 0.7999], ["Pa", "1c", 0, 0.5, 0], ["O", "2i", 0.0502, 0.229, 0.8523], ["O", "2i", 0.0495, 0.722, 0.8524], ["O", "2i", 0.1499, 0.6753, 0.5505], ["O", "2i", 0.1509, 0.1752, 0.5505], ["O", "2i", 0.2467, 0.6233, 0.2465], ["O", "2i", 0.2489, 0.1247, 0.2497], ["O", "2i", 0.3457, 0.5738, 0.9508], ["O", "2i", 0.3495, 0.0752, 0.9497], ["O", "2i", 0.4504, 0.025, 0.6503], ["O", "2i", 0.4504, 0.5252, 0.6506]]}}, "notes_on_the_results": {"notes": ["The lowest orders that were compared lie within 1 meV per magnetic atom of each other, so in this method the crystal would order only below about 10 K, if at all, unless other pairs of spins couple more strongly.", "Through their 8 O, Th1 and Th4 each share edges with 10 Th and 2 Pa. Through their 8 O, Th2, Th3 and Th5 each share edges with 11 Th and 1 Pa. Through its 8 O, Pa shares edges with 12 Th.", "The relaxed crystal is itself among the listed phases, one built by analogy with a form of CeTh₉O₂₀.", "The magnetic order is undecided, since the lowest states are too close to rank with confidence.", "Whether the band gap is direct is left open, since the calculated cell is nearly 10 copies of a smaller one, whose bands it folds together. r²SCAN puts the filled 5f levels of protactinium too high and the empty ones too low, so the real gap may be much wider than r²SCAN's, as it was by 1.5 to 2 eV in our tests of three dioxides.", "Spin–orbit coupling changes the gap by at most a third, and on average narrows the direct gaps by under a third of the least one, so the bands are taken not to be inverted by it."]}, "run_times": {"relaxation_and_ground_state": ["The learned potential PET-MAD, first guess at the structure, which DFT may not use (30 atoms): 13 s on 4 vCPUs (AMD EPYC).", "r²SCAN single point, 18 runs: from 19 s (30 atoms, 60 k-points, light settings) to 4.5 min (30 atoms, 120 k-points, spin-polarised) on 16 vCPUs (Intel Xeon), summing to 31 min.", "r²SCAN relaxation (30 atoms, 60 k-points, spin-polarised, 7 steps): 2.5 min on 16 vCPUs (Intel Xeon).", "r²SCAN single point with band energies, 3 runs (30 atoms, spin-polarised): from 19 s (36 k-points, bands at 20 k-points) to 2.5 min (120 k-points, bands at 192 k-points) on 16 vCPUs, summing to 4.4 min.", "r²SCAN+SOC single point with band energies, 2 runs (30 atoms, 36 k-points): 3.4 min (with a search for the band edges over many further k-points) and 3.6 min (bands at 20 k-points) on 16 vCPUs (Intel Xeon).", "Together these used 12 vCPU-hours."]}}